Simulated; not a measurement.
{"formula": "Nd2Ni2Cd", "space_group": "P4/mbm", "property": "Bader charges", "method": {"name": "r²SCAN, with Bader's analysis of the density", "program": "our DFT code", "known_error": "In our tests on ten compounds of lanthanides with 4f in the core, our DFT code's charge on the lanthanide was 0.03 to 0.08 e higher than VASP's, and no other element's differed by more."}, "notes": ["A Bader charge is not an oxidation state: in a salt it's usually smaller, and in an alloy it also counts how the atoms share the space.", "Our own script averages the atoms' charges, and gives any maximum of the density on a bond between two like atoms of a non-metal or metalloid to those atoms.", "Electrons between the atoms, as in an electride, count as an atom's unless the density has a maximum there.", "The remaining notes are on the crystal's structure and ground state.", "A real form can lie above another if it is made at high pressure or temperature. DFT can also misrank two forms, as r²SCAN puts rutile above anatase, and hcp Co above bcc.", "Nd is calculated as trivalent, with its 4f electrons held in the core, so their moment and levels are left out. Its PAW file is pslibrary's, regenerated with an added f projector that was set by agreement with VASP."], "values": {"mean_charges_e": {"Nd": 1.31, "Ni": -0.99, "Cd": -0.63}, "mean_basin_volumes_Å3": {"Nd": 20.7, "Ni": 19.6, "Cd": 26.2}}, "structure": {"cell": {"a": 7.492, "c": 3.805}, "sites": [["Nd", "4g", 0.1785, 0.6785, 0], ["Ni", "4h", 0.3856, 0.8856, 0.5], ["Cd", "2b", 0, 0, 0.5]], "relaxed_in": "r²SCAN", "starting_structure": "a measured one from the Crystallography Open Database"}, "ground_state": {"method": "r²SCAN", "program": "our DFT code", "energy_above_hull_meV_per_atom": 21, "magnetic_order_without_4f_moments": "none"}, "notes_on_the_results": {"notes": ["The remaining notes are on the crystal's structure and ground state.", "The crystal lies 21 meV per atom above another structure of this formula, one built by analogy with a form of La₂Ni₂Cd, in space group Cmmm."]}, "run_times": {"this_property": ["Our DFT code, r²SCAN single point with Bader charges (10 atoms, 400 k-points): 39 s on 4 vCPUs (AMD EPYC)."]}}